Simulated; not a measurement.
{"property": "adsorption energy beyond DFT", "adsorbate": "PH3", "adsorbate_name": "phosphine", "adsorbate_formula": "H3P", "surface": "bare TiN(100)", "series": ["Adsorption of the hydrides of Si, P, S and Cl on bare TiN(100), changing the element", "Adsorption of the hydrides of group 15 on bare TiN(100), changing the element", "Adsorption of the compounds MH3 on bare TiN(100), changing the central atom M", "Adsorption of PH3 on the bare (100) faces of cubic nitrides and carbides, changing the compound", "Adsorption of PH3 on the metals, nitrides and oxides that meet in selective deposition, changing the surface"], "definition": "The energy of the slab with one adsorbate, less those of the relaxed clean slab and the free adsorbate, so that a negative one means binding. It has no zero-point, thermal or spin–orbit term.", "slab": "The slab was cut from the bulk crystal, with 4 atomic layers. The lowest 2 are held at the bulk's places. Its cell has 52 Ti and 52 N, and one adsorbate on one side, which is 0.86 per nm².", "structures": "A value beyond DFT is from single points on r²SCAN+rVV10's lattice and structures, and not at its own minimum. The structure with the adsorbate is the lowest found in which it stays whole, from poses that learned potentials proposed. Its P is bonded to 1 Ti of the surface.", "methods": {"RPA": "Exact exchange and the RPA's correlation on PBEsol's orbitals, with PAW, cutoffs of 570 eV for the orbitals and 200 eV for the response, and the DFT code's own corrections for that cutoff and for the mesh. It takes the whole slab, without spin, in a cell 22 Å high, with a shifted 2×2 mesh, and the free adsorbate in a box. The slab has Fermi–Dirac smearing of 0.1 eV.", "the functionals": "Plane-wave PAW DFT, with a dipole correction and Gaussian smearing of 0.2 eV, extrapolated to none. r²SCAN+rVV10 relaxed the slabs at a cutoff of 570 eV with a shifted 2×2 mesh, and their energies are single points with a Γ-centred 3×3 mesh. rev-vdW-DF2, vdW-DF2 and RPBE each relaxed the lowest structure and its references again, with no search of its own (so a looser form may be lower in it) and with the slab scaled to its own lattice, at 510 eV (570 for vdW-DF2). The free adsorbate is in a box, at Γ with 0.01 eV of smearing. The DFT code's cutoffs are the middle of a smooth edge, and its single points have its search for lower electronic states. The slab's runs have no spin."}, "known_errors": {"beyond DFT": "This sort of face and adsorbate is unchecked against measurements. In tests of convergence alone, a finer mesh or a higher response cutoff moved the RPA by 0.01 eV (1%) on average.", "the functionals": "Against 5 measured energies of small molecules on RuO₂, IrO₂ and TiN, r²SCAN+rVV10 failed our check. It missed them by 0.47 eV on average (41% of their mean), mostly binding too strongly. The other methods' errors in the energies were 31% in rev-vdW-DF2, 17% in vdW-DF2 and 36% in RPBE. None of those adsorbates had P. Against the RPA on its own structures, on Cu, Ru, Mo and TiN, r²SCAN+rVV10 bound molecules more strongly by 0.42 eV on average (44%, in 38 cases), and atoms and radicals by 0.45 eV (12%, in 17). rev-vdW-DF2 did so by 21% and 13%. In 70 random cases, two searches that were at least as thorough as this one differed by over 0.05 eV in five (by up to 1.2 eV, or about 50%), and in a sixth only one of them found a minimum with the molecule whole. So a lower structure is missed in a few per cent or more. In 25 cases, 1.3 to 2 times the area moved the energy by 0.02 eV on average (1%), and 0.19 at most. On ten metallic faces two more held layers moved CO's and O's energies by 0.06 eV on average (2%), and by 0.13 at most. "}, "doubts": ["Some of these results are doubtful; see the notes after them."], "adsorption_energy_eV": {"RPA": -0.54, "r²SCAN+rVV10": -0.68, "rev-vdW-DF2": -0.62, "vdW-DF2": -0.49, "RPBE": -0.15}, "agreement": "All the methods agree on the sign.", "structure": {"about": "In Å, from the slab's nearest atom, with z along the outward normal.", "cell_ang": [[10.77, 0.0, 0.0], [0.0, 10.77, 0.0], [0.0, 0.0, 23.0]], "adsorbate": ["P 0.01 0.07 2.63", "H 0.36 -1.05 3.42", "H 0.85 1.00 3.30", "H -1.17 0.40 3.35"], "nearest_atoms_of_the_slab": ["Ti 0.00 0.00 0.00", "N -0.42 2.09 0.08", "N 2.09 0.42 0.07", "N -2.09 -0.41 0.07", "N 0.42 -2.08 0.07", "Ti 1.66 2.50 -0.08", "Ti -2.49 1.67 -0.08", "Ti 2.49 -1.66 -0.08", "Ti -1.66 -2.49 -0.07", "Ti 0.83 -4.14 -0.08"]}, "notes_on_the_results": {"doubts": ["In the runs for the RPA, the DFT code warned of density in vacuum.", "In r²SCAN+rVV10, the DFT code gave the warning density_in_vacuum for the slab with the adsorbate.", "In rev-vdW-DF2, the DFT code gave the warning density_in_vacuum for the slab with the adsorbate.", "In RPBE, the DFT code gave the warning density_in_vacuum for the slab with the adsorbate."]}, "run_times": ["the RPA on PBEsol's orbitals, in the DFT code (108 atoms): 216 s on one H200.", "the RPA on PBEsol's orbitals, in the DFT code, 2 runs (4 to 104 atoms): 15 to 227 s each on one H100."]}